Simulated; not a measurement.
{"property": "how strain changes a hop's barrier", "host": "4H-SiC", "formula": "SiC", "defect": "an interstitial Zr", "symbol": "Zr_i", "method": "Plane-wave PAW DFT, in a supercell of 160 sites with one k-point away from Γ, Gaussian smearing of 0.01 eV and no symmetry, at 0 K and without vibrations, dispersion or spin–orbit coupling. The starts are the lowest form and the highest saddle of the lowest path for long-range travel that a search with elastic bands had found in r²SCAN, without strain and with an older build. r²SCAN relaxed the atoms to 0.005 eV/Å without strain, and to 0.01 at each strain of the series. The saddle, to twice those forces, came from a minimum-mode search that tested its curvature and order once but not its ends, and was mostly followed by relaxations across that mode and our own Newton steps along it. HSE06 and PBEsol each moved the atoms again, without strain. Each method has its own lattice and elastic constants, and its cutoff's middle is 450 eV in r²SCAN, 390 eV in HSE06 and 390 eV in PBEsol. Each relaxed cell was searched for lower electronic states, with an open shell's net spin held. A strained one starts from the unstrained structure and magnetic order, so another form may come lower under strain. Dipoles come from the stress less the perfect supercell's, averaged over the defect's own symmetry.", "known_error": "This kind missed its check against measurements. The main methods missed five measured migration volumes, all small, by 93% of their mean size on average. Only one was in a host with a gap, germanium, where r²SCAN has the right sign but over twice the size. No saddle's anisotropy was checked. A migration volume can depend on the supercell's size, mostly in oxides and Ge. In r²SCAN a larger supercell changed 13 of 77 migration volumes by over 10% and 0.5 Å³, with a median of 19% among those. Ten of them were among the 32 in oxides, and two among the five in Ge.", "definitions": "Strain and stress are positive in tension. The conventional cell's a lies along x and its b in the plane of x and y, and tensors are listed as xx, yy, zz, yz, xz and xy. The elastic dipole is minus the formation energy's slope in the strain, with the atoms' chemical potentials fixed. The relaxation volume is that energy's slope in the pressure, where 1 Å³ is 6.24 meV/GPa. It's the crystal's change of volume at a fixed number of sites. An atom's listed neighbours are only its nearest, and may leave out bonds that are over about a tenth longer. The barrier is the saddle's energy over the lowest form's, which needn't lie beside it, and leaves out the defect's formation. The migration dipole is the saddle's less the mean over the lowest form's orientations, and a positive migration volume means that pressure raises the barrier. Under biaxial strain the crystal is a film on the named plane with a free face, and under uniaxial stress a bar along the named direction with free sides, both by linear elasticity. Planes or directions that are alike in r²SCAN are listed apart where another method tells them apart. They may be alike only by chance. Otherwise that method's state has less symmetry, or a slight distortion was averaged away in r²SCAN, and then which of them is singled out is arbitrary. Slopes are for the printed orientation under each equivalent plane or direction. The series takes at each sign the one that lowers the energy most, as if the defect could turn, and does so for the form and the saddle separately, so it gives the easiest copy of this hop, which needn't be enough for long-range travel. The barrier's slopes hold only while a strain splits the lowest form's orientations by less than kT.", "notes": ["By the search, a change of spin on the way could lower the barrier.", "This charge needn't be the stable one at a given Fermi level.", "Without strain, one such path runs only within one plane, or any equivalent one, and the search found none as low that spreads further.", "All the methods share a supercell and k-point that needn't have the host's symmetry. Where an unpaired electron has nearly equal orbitals to choose from, that can pick one or turn the dipole."], "host_crystal": {"space_group": "P6_3mc", "a_b_c_Å": {"r²SCAN": [3.078, 3.078, 10.077], "HSE06": [3.073, 3.073, 10.056], "PBEsol": [3.078, 3.078, 10.075]}, "volume_per_atom_Å3": {"r²SCAN": 10.33, "HSE06": 10.28, "PBEsol": 10.33}, "bulk_modulus_GPa": {"r²SCAN": 227, "HSE06": 233, "PBEsol": 222}, "elastic_constants_in_r²SCAN_GPa": {"C11": 524, "C12": 108, "C13": 51, "C33": 573, "C44": 172, "C66": 208}, "band_gap_eV": {"r²SCAN": 2.61, "HSE06": 3.15, "PBEsol": 2.12}, "gap_under_pressure_meV_per_GPa": {"r²SCAN": 2.2, "HSE06": 2.4, "PBEsol": 1.1}}, "lowest_form": {"charge": 0, "net_spin_μB": 2, "structure_in_r²SCAN": {"point_group_within_0.04_Å": "m", "in_words": "One Zr lies between the sites, with 1 C at 2.07 Å, 4 C at 2.25 to 2.36 Å, 5 Si at 2.37 to 2.51 Å, 1 C at 2.57 Å and 1 Si at 2.70 Å. One Si lies between the sites, with 1 C at 1.81 Å, 2 C at 1.96 Å, 1 Zr at 2.39 Å and 1 Si at 2.42 Å. A site of Si, which in the perfect crystal has 4 neighbours at a mean 1.89 Å, is empty, with 3 C at 2.02 to 2.05 Å and 1 C at 2.26 Å from its middle. The host's other largest moves are C by 0.37 Å. The largest moments, in μB, are 0.57 on Zr.", "nearest_atoms_Å": ["Si 0.00 -0.58 -0.87", "Zr 0.00 1.04 0.89", "C 0.00 -2.38 -0.73", "C 1.64 0.48 -0.71", "C -1.64 0.49 -0.72", "C 0.00 -0.52 2.24", "C 1.59 2.25 1.92", "C -1.59 2.25 1.92", "Si -1.72 2.32 -0.11", "Si 1.72 2.31 -0.12", "Si 0.00 -2.25 -2.62", "Si 1.63 0.35 2.66", "Si -1.63 0.34 2.66", "C 0.00 3.10 -0.65", "Si 0.00 3.16 2.56"]}, "Bader_charges_and_volumes_in_r²SCAN": "Zr +1.34 e and 10.7 Å³; Si +1.70 e and 7.8 Å³; the perfect host's C -2.89 e and 16.4 Å³; the perfect host's Si +2.89 e and 4.2 Å³", "elastic_dipole_eV": {"r²SCAN": [29.1, 26.1, 43.3, -0.3, 0.0, 0.0], "HSE06": [29.1, 25.9, 42.3, -0.2, 0.0, 0.0], "PBEsol": [28.1, 24.5, 38.3, -0.3, 0.0, 0.0]}, "relaxation_volume_Å3": {"r²SCAN": 23.2, "HSE06": 22.4, "PBEsol": 21.9}}, "saddle": {"charge": 0, "net_spin_μB": 2, "structure_in_r²SCAN": {"point_group_within_0.04_Å": "1", "in_words": "One Zr lies between the sites, with 3 C at 2.11 to 2.24 Å, 3 Si at 2.33 to 2.52 Å, 3 C at 2.61 to 2.71 Å and 2 Si at 2.75 to 2.84 Å. One Si lies between the sites, with 3 C at 1.83 to 1.96 Å, 2 Si at 2.23 to 2.31 Å and 1 Zr at 2.33 Å. A site of Si, which in the perfect crystal has 4 neighbours at a mean 1.89 Å, is empty, with 4 C at 2.07 to 2.31 Å from its middle. The host's other largest moves are C by 0.43 Å, Si by 0.43 Å, C by 0.39 Å and Si by 0.32 Å. The largest moments, in μB, are 0.46 on Zr, 0.14 on Si and 0.12 on Si.", "nearest_atoms_Å": ["Si -0.72 0.98 0.41", "Zr 0.83 -0.71 -0.03", "C -1.81 0.72 -1.04", "C -1.62 2.30 1.51", "C -0.24 -0.23 1.88", "C 1.79 0.76 -1.20", "C -0.11 -2.30 -1.10", "Si -1.75 2.56 -0.76", "Si -1.82 0.57 2.40", "Si 3.19 -0.21 -0.48", "Si 1.43 -3.11 -0.46", "C 2.92 -0.26 1.47", "C 2.96 -2.06 -1.03", "C 1.38 -2.90 1.48", "Si 1.41 0.68 2.27", "Si -0.20 -2.07 2.24"]}, "Bader_charges_and_volumes_in_r²SCAN": "Zr +1.56 e and 11.6 Å³; Si +1.75 e and 7.4 Å³", "elastic_dipole_eV": {"r²SCAN": [33.7, 29.2, 37.2, -2.2, -7.7, 0.0], "HSE06": [34.5, 28.7, 36.2, -2.7, -7.6, 0.4], "PBEsol": [27.1, 25.8, 35.8, 0.6, -6.6, -0.7]}, "relaxation_volume_Å3": {"r²SCAN": 23.6, "HSE06": 22.8, "PBEsol": 21.4}}, "hop": {"largest_moves_between_its_ends": "Si by (0.4, -1.9, -0.7) Å, Zr by (1.4, -0.7, 0.8) Å and Si by (0.2, -0.1, 1.0) Å", "barrier_eV": {"r²SCAN": 1.96, "HSE06": 2.02, "PBEsol": 1.85}, "migration_dipole_eV": {"r²SCAN": [6.1, 1.7, -6.1, -2.2, -7.7, 0.0], "HSE06": [7.0, 1.2, -6.2, -2.7, -7.6, 0.4], "PBEsol": [0.8, -0.6, -2.5, 0.6, -6.6, -0.7]}, "migration_volume_Å3": {"r²SCAN": 0.4, "HSE06": 0.4, "PBEsol": -0.5}, "slopes_of_the_barrier": {"meV_per_%_of_biaxial_strain": {"(0 0 1)": {"r²SCAN": -89, "HSE06": -94, "PBEsol": -8}}, "meV_per_%_of_strain_under_uniaxial_stress": {"[1 0 0]": {"r²SCAN": -62, "HSE06": -72, "PBEsol": -11}, "[1 1 0]": {"r²SCAN": -22, "HSE06": -24, "PBEsol": 9}, "[0 1 0]": {"r²SCAN": -22, "HSE06": -16, "PBEsol": -7}}}, "classical_rates_with_an_assumed_prefactor_of_1e13_per_s": {"at_400_°C": {"log10_of_hops_per_s": {"r²SCAN": -1.7, "HSE06": -2.1, "PBEsol": -0.8}, "factor_at_1_GPa_of_pressure": {"r²SCAN": 0.96, "HSE06": 0.95, "PBEsol": 1.1}, "range_of_the_methods_in_decades": 1.3}, "at_1000_°C": {"log10_of_hops_per_s": {"r²SCAN": 5.2, "HSE06": 5.0, "PBEsol": 5.7}, "factor_at_1_GPa_of_pressure": {"r²SCAN": 0.98, "HSE06": 0.97, "PBEsol": 1.0}, "range_of_the_methods_in_decades": 0.7}}}, "agreement_of_the_methods": "Each of the defect's volumes and slopes has 3 methods. Of the 7 that aren't close to zero, they differ on the sign of 2 (the migration volume and the uniaxial slope for the barrier on [1 1 0]), and their range is a median 84% of the largest size.", "series_in_r²SCAN": {"hydrostatic_pressure": {"volume_change_%": [-1.5, 0.0, 1.5], "pressure_GPa": [3.51, 0.0, -3.3], "lowest_form": {"change_in_formation_energy_meV": [501, 0, -486], "mean_distance_from_Zr_to_its_3_nearest_C_Å": [2.178, 2.188, 2.198]}, "saddle": {"change_in_formation_energy_meV": [506, 0, -496], "mean_distance_from_Zr_to_its_3_nearest_C_Å": [2.156, 2.164, 2.171]}, "barrier_eV": [1.967, 1.962, 1.951]}, "biaxial_strain_on_(0 0 1)": {"strain_%": [-2.0, -1.0, 0.0, 1.0, 2.0], "stress_GPa": [-13.58, -6.51, 0.0, 5.98, 11.45], "volume_change_per_unit_strain": 1.82, "lowest_form": {"change_in_formation_energy_meV": [926, 469, 0, -480, -967], "mean_distance_from_Zr_to_its_3_nearest_C_Å": [2.168, 2.178, 2.188, 2.199, 2.209]}, "saddle": {"change_in_formation_energy_meV": [1051, 544, 0, -575, -1164], "mean_distance_from_Zr_to_its_3_nearest_C_Å": [2.138, 2.146, 2.164, 2.175, 2.183]}, "barrier_eV": [2.087, 2.036, 1.962, 1.866, 1.764]}, "uniaxial_stress_along_[1 0 0]_unless_another_is_named": {"strain_%": [-1.0, 0.0, 1.0], "stress_GPa": [-5.12, 0.0, 4.86], "volume_change_per_unit_strain": 0.73, "lowest_form": {"direction": ["[1 1 0]", null, "[1 0 0]"], "change_in_formation_energy_meV": [163, 0, -213], "mean_distance_from_Zr_to_its_3_nearest_C_Å": [2.184, 2.188, 2.193]}, "saddle": {"direction": ["[1 1 0]", null, "[1 0 0]"], "change_in_formation_energy_meV": [199, 0, -269], "mean_distance_from_Zr_to_its_3_nearest_C_Å": [2.148, 2.164, 2.169]}, "barrier_eV": [1.998, 1.962, 1.905]}}, "run_times": ["r²SCAN relaxation and search for lower states of the perfect supercell, in the DFT code (160 atoms): 68 s on 8 vCPUs (AMD EPYC).", "r²SCAN relaxation and search for lower states, in the DFT code (161 atoms): 117 s on 8 vCPUs (AMD EPYC).", "r²SCAN relaxations and searches for lower states under strain of the perfect supercell, in the DFT code, 4 runs (160 atoms): 89 to 167 s each on 8 vCPUs (AMD EPYC).", "r²SCAN relaxations and searches for lower states under strain, in the DFT code (161 atoms): 1,735 s on 8 vCPUs (Intel Xeon).", "r²SCAN saddle search and search for lower states, in the DFT code (161 atoms): 890 s on 8 vCPUs (AMD EPYC).", "r²SCAN saddle searches and searches for lower states under strain, in the DFT code (161 atoms): 4,462 s on 8 vCPUs (Intel Xeon).", "HSE06 relaxation and search for lower states of the perfect supercell, in the DFT code (160 atoms): 23 s on one H100.", "HSE06 relaxation and search for lower states, in the DFT code (161 atoms): 654 s on 8 vCPUs (AMD EPYC).", "HSE06 saddle search and search for lower states, in the DFT code (161 atoms): 1,060 s on 8 vCPUs (AMD EPYC).", "PBEsol relaxation and search for lower states of the perfect supercell, in the DFT code (160 atoms): 33 s on 8 vCPUs (AMD EPYC).", "PBEsol relaxation and search for lower states, in the DFT code (161 atoms): 106 s on 8 vCPUs (AMD EPYC 9755).", "PBEsol saddle search and search for lower states, in the DFT code (161 atoms): 783 s on 8 vCPUs (AMD EPYC)."]}